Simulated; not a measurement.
{"formula": "Bi5O7(NO3)", "space_group": "P2_1/c", "property": "spin–orbit splittings at the band edges", "method": {"name": "r²SCAN with spin–orbit coupling", "program": "dft", "known_error": "In our tests on 11 semiconductors with no atom heavier than tellurium, r²SCAN's split-off energies were typically 5% under the measured ones (in Carrier and Wei, arXiv:cond-mat/0403409), while its gaps are usually too narrow, and its spin splittings have had only one test against measurement (Sakano et al., arXiv:1205.3005)."}, "notes": ["The bands, and so the gap, were made self-consistent with spin–orbit coupling, with no atom moved.", "The crystal has an inversion, which with time reversal keeps every level twofold, so no band's spins are split.", "Coordinates of k are in the reciprocal axes of the conventional cell."], "structure": {"cell": {"a": 8.644, "b": 23.362, "c": 5.559, "beta": 108.34}, "sites": [["Bi", "4e", 0.0013, 0.2014, 0.1984], ["Bi", "4e", 0.3018, 0.5613, 0.4132], ["Bi", "4e", 0.3476, 0.6879, 0.905], ["Bi", "4e", 0.3478, 0.189, 0.8778], ["Bi", "4e", 0.3622, 0.0615, 0.4013], ["N", "4e", 0.0035, 0.0741, 0.6867], ["O", "4e", 0.0692, 0.6105, 0.9789], ["O", "4e", 0.0685, 0.5302, 0.7821], ["O", "4e", 0.145, 0.7453, 0.6602], ["O", "4e", 0.1496, 0.083, 0.8171], ["O", "4e", 0.1596, 0.234, 0.6006], ["O", "4e", 0.2525, 0.641, 0.529], ["O", "4e", 0.3986, 0.1455, 0.5705], ["O", "4e", 0.4579, 0.5291, 0.7729], ["O", "4e", 0.4805, 0.7427, 0.7164], ["O", "4e", 0.4877, 0.5968, 0.2937]], "relaxed_in": "r²SCAN", "starting_structure": "a measured one from the Crystallography Open Database"}, "values": {"r²SCAN_gap_without_the_coupling_eV": 3.06, "r²SCAN_gap_with_the_coupling_eV": 3.0, "valence_top_at": "near k = (0.17, 0, 0.42)", "conduction_bottom_at": "zone-boundary point k = (0.5, 0, 0)", "valence_spin_splitting_meV": 0, "valence_spin_splitting_coefficient_α_eV_Å": 0, "conduction_spin_splitting_meV": 0, "conduction_spin_splitting_coefficient_α_eV_Å": 0}, "ground_state": {"method": "r²SCAN", "program": "dft", "energy_above_hull_meV_per_atom": 0, "magnetic_order": "none"}, "notes_on_the_results": {"notes": ["Without the coupling, neither edge is a threefold level that lies clear of the other bands, so no split-off energy is given.", "The remaining notes are on the crystal's structure and ground state.", "Without spin–orbit coupling, a wide gap in r²SCAN of an oxide of Bi is typically within about 10% of the measured edge of absorption."]}, "run_times": {"this_property": ["r²SCAN+SOC single point with band energies (64 atoms, 12 k-points, with a search for the band edges over many further k-points): 1.7 min on 16 vCPUs (AMD EPYC)."]}}